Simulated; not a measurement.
{"formula": "Ti2Co6C", "space_group": "Fm-3m", "property": "relaxed structure and formation energy", "method": {"name": "r²SCAN", "program": "dft", "known_error": "On magnetic metals in our tests, it missed measured formation enthalpies by 0.08 eV per atom and volumes by 2% on average. Its competing phases and elements may have used any of our builds. Put on one zero, their energies agreed within 0.13 meV per atom in nine of ten, but about one magnetic run in fifty ended in another state."}, "notes": ["A learned potential took the relaxation's first steps, and DFT finished it. No distortion of lower symmetry was looked for, except any that an order of spins or orbitals brings, so the crystal may be unstable against one.", "The hull is built from a list of measured and predicted phases of these elements, in the same method. Most of those were relaxed by a learned potential and then loosely by DFT, which in a few left the potential's cell as it was.", "In our tests the cohesive energies of 22 transition metals missed by 0.4 eV per atom on average, and a compound carries its elements' errors in proportion.", "The states at the Fermi level are averaged over about 0.1 eV.", "Our list of phases has no other structure of this formula, so none was compared.", "r²SCAN puts the magnetic metals Cr, Fe and Co too low in energy beside many of their compounds, so one that has been made can seem unstable, most of all where that element is among its competing phases. In our tests, the formation energies of CoSb, Co₂P, Zr₂Co, HfCo₂, FeGe, FeSi and Cr₃Si lay about 0.1 to 0.2 eV per atom above measured ones, but those of Pt's alloys with Cr or Fe (CrPt₃, FePt, FePt₃ and Fe₃Pt) lay about as far below.", "r²SCAN can give a metal moments that are too large, or that the real one lacks, and can choose the wrong order."], "values": {"formation_energy_eV_per_atom": -0.208, "energy_above_hull_meV_per_atom": 106, "cohesive_energy_eV_per_atom": 5.25, "band_gap_eV": 0.0, "states_at_fermi_level_per_eV_per_atom": 0.26, "unenhanced_sommerfeld_coefficient_mJ_per_K2_per_mol_of_atoms": 0.62, "density_g_per_cm3": 8.07, "volume_Å3_per_atom": 10.55, "magnetic_order": "ferrimagnetic", "kind_of_order_is_decided_in_this_method": true, "net_moment_μB_per_formula_unit": 2.02, "dimensions_of_bonding": 3, "is_polar": false, "nearest_neighbours_Å": {"Co–C": 1.86, "Ti–Co": 2.56}, "neighbours": {"Ti": "12 Co at 2.56 Å [cuboctahedron]", "Co": "1 C at 1.86 Å, 8 Co (4 at 2.49 and 4 at 2.63 Å) and 4 Ti at 2.56 Å", "C": "6 Co at 1.86 Å [CCo₆ octahedron]"}, "shortest_distances_of_other_pairs_Å": {"Ti–Ti": 3.62}, "lowest_mixture_of_other_formulas": [{"formula": "Co", "share_of_atoms": 0.578}, {"formula": "Ti6C5", "space_group": "C2/m", "share_of_atoms": 0.244, "formation_energy_eV_per_atom": -0.984, "structure_is_from": "Alexandria"}, {"formula": "TiCo", "space_group": "Pm-3m", "share_of_atoms": 0.178, "formation_energy_eV_per_atom": -0.408, "structure_is_from": "the Materials Project"}], "energy_above_that_mixture_meV_per_atom": 106}, "structure": {"cell": {"a": 7.241}, "sites": [["Ti", "8c", 0.25, 0.25, 0.25], ["Co", "24e", 0.2566, 0, 0], ["C", "4a", 0, 0, 0]], "relaxed_in": "r²SCAN", "before_relaxation": {"source": "a calculated one, made by putting other elements into a structure from the Materials Project or the Crystallography Open Database and relaxing it with the learned potential PET-OMat", "space_group": "Fm-3m", "cell": {"a": 7.278}, "sites": [["Ti", "8c", 0.25, 0.25, 0.25], ["Co", "24e", 0.2575, 0, 0], ["C", "4a", 0, 0, 0]]}}, "notes_on_the_results": {"notes": ["The formation energy is relative to ω-Ti (lower in r²SCAN than its usual form), ferromagnetic fcc Co (lower in r²SCAN than its usual form) and graphite.", "Its electrons could fill whole bands, but these overlap the next by at least 0.77 eV."]}, "run_times": {"relaxation_and_ground_state": ["r²SCAN single point (9 atoms, 5×5×5 k-mesh, spin-polarised): 15 s on 4 vCPUs (AMD EPYC).", "r²SCAN relaxation, 2 runs (spin-polarised, 6 steps): 8 s (9 atoms, 432 k-points) and 16 s (18 atoms, 242 k-points) on 16 vCPUs (AMD EPYC).", "r²SCAN single point, 16 runs (9 atoms): from 7 s (8×8×8 k-mesh, light settings) to 70 s (8×8×8 k-mesh, spin-polarised, light settings) on 4 vCPUs (AMD EPYC), summing to 6.8 min.", "r²SCAN single point, 6 runs (spin-polarised): from 8 s (18 atoms, 256 k-points, light settings) to 20 s (9 atoms, 8×8×8 k-mesh, light settings) on 16 vCPUs (AMD EPYC), summing to 86 s.", "r²SCAN single point with band energies (9 atoms, 1,024 k-points, bands at 96 k-points, spin-polarised): 9 s on 16 vCPUs (AMD EPYC).", "Together these used 60 vCPU-minutes."]}}